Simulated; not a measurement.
{"formula": "Pr2Ti2O5S2", "space_group": "I4/mmm", "property": "Seebeck coefficient against doping and temperature", "of": {"carriers": "electrons"}, "method": {"name": "Boltzmann equation at a constant relaxation time, on r²SCAN's bands with spin–orbit coupling", "program": "VASP 6.6.1 and BoltzTraP2 26.3.1", "known_error": "In our only tests with gaps over 1 eV in r²SCAN, on three oxides and TiCoSb, whose gaps reach 2.2 eV, it fell short of all 14 measured coefficients, typically by a third. Our checks add no k-points between the lines that a note describes, so a value can occasionally be off by several times what they show, above all where many bands cross near an edge, as in a supercell."}, "notes": ["The bands are VASP's, with its own PAW files, since our DFT code can't give spin–orbit coupling with the PAW files that we made to hold 4f in the core. So their gap without the coupling can differ from the ground state's.", "Each mass is that of one parabolic band with as many electrons and the same conductivity or Seebeck coefficient. Those are of the electrons alone, and count the undoped crystal's own among them.", "While one sign of carrier conducts, the coefficient depends on how the relaxation time changes with energy, and not on its length. The second set of values has scattering in proportion to the density of states, which in doped crystals missed measurements by more, nearly always falling short, and sometimes had the wrong sign.", "The highest power factor is sought among the dopings of 10¹⁷ to 10²¹ per cm³ that give the coefficient the carriers' own sign, and leave the Fermi level within 0.5 eV of the gap.", "Doping only moves the Fermi level in the static crystal's bands, which is crude at 10²¹ per cm³. Phonon drag and polarons are left out, and whether the crystal can be so doped or so heated isn't calculated.", "The remaining notes are on the crystal's structure and ground state.", "Pr is calculated as trivalent, with its 4f electrons held in the core, so their moment and levels are left out. Its PAW file is pslibrary's, regenerated with an added f projector that was set by agreement with VASP.", "Pr's filled 4f level can really lie above the anions' bands, and narrow the gap greatly.", "The gap in r²SCAN is typically 20 to 30% too narrow, by our tests."], "caution": "Some of these results are doubtful; see the notes after them.", "values": {"net_doping_per_cm3": [1e+18, 1e+19, 1e+20, 1e+21], "seebeck_coefficient_microvolt_per_K": {"300 K": [-567, -369, -177, -32], "600 K": [-634, -436, -239, -63], "900 K": [-638, -474, -277, -96]}, "seebeck_coefficient_with_scattering_by_density_of_states_microvolt_per_K": {"300 K": [-540, -343, -160, -27], "600 K": [-617, -419, -224, -47], "900 K": [-604, -454, -257, -63]}, "seebeck_coefficient_by_axis_microvolt_per_K": {"a": {"300 K": [-567, -369, -177, -32], "600 K": [-634, -436, -239, -63], "900 K": [-639, -474, -277, -96]}, "c": {"300 K": [null, null, null, null], "600 K": [null, null, null, -212], "900 K": [null, null, null, null]}}, "conductivity_over_relaxation_time_1e18_per_ohm_m_s": {"300 K": [0.03, 0.3, 3.0, 26], "600 K": [0.029, 0.29, 2.9, 25], "900 K": [0.028, 0.27, 2.7, 23]}, "conductivity_over_relaxation_time_by_axis_1e18_per_ohm_m_s": {"a": {"300 K": [0.045, 0.45, 4.5, 39], "600 K": [0.043, 0.43, 4.3, 37], "900 K": [0.042, 0.41, 4.0, 34]}, "c": {"300 K": [null, null, null, 0.0055], "600 K": [null, null, null, 0.009], "900 K": [2.9e-05, null, null, null]}}, "undoped_seebeck_coefficient_microvolt_per_K": {"600 K": 21, "900 K": -57}, "undoped_seebeck_coefficient_with_scattering_by_density_of_states_microvolt_per_K": {"600 K": 359, "900 K": 85}, "undoped_seebeck_coefficient_by_axis_microvolt_per_K": {"a": {"600 K": 17, "900 K": -64}, "c": {"600 K": 1381, "900 K": 952}}, "undoped_conductivity_over_relaxation_time_1e18_per_ohm_m_s": {"600 K": 0.00012, "900 K": 0.0079}, "undoped_conductivity_over_relaxation_time_by_axis_1e18_per_ohm_m_s": {"a": {"600 K": 0.00018, "900 K": 0.012}, "c": {"600 K": 9.3e-07, "900 K": 0.00015}}, "undoped_carriers_of_each_sign_per_cm3": {"600 K": 2000000000000000.0, "900 K": 1.5e+17}, "fermi_level_above_the_conduction_band_bottom_eV": {"300 K": [-0.11, -0.05, 0.02, 0.23], "600 K": [-0.27, -0.15, -0.02, 0.22], "900 K": [-0.44, -0.26, -0.08, 0.2]}, "conductivity_mass_in_electron_masses": {"300 K": [0.93, 0.93, 0.94, 1.1], "600 K": [0.98, 0.98, 0.99, 1.1], "900 K": [1.0, 1.0, 1.1, 1.2]}, "seebeck_mass_in_electron_masses": {"300 K": [1.8, 1.8, 1.7, 1.1], "600 K": [1.5, 1.5, 1.4, 1.1], "900 K": [1.3, 1.3, 1.3, 1.1]}, "highest_power_factor_over_relaxation_time_1e10_W_per_m_K2_s": {"300 K": 9.4, "600 K": 18, "900 K": 27}, "doping_at_that_power_factor_per_cm3": {"300 K": 1e+20, "600 K": 2e+20, "900 K": 4e+20}, "seebeck_coefficient_at_that_power_factor_microvolt_per_K": {"300 K": -161, "600 K": -168, "900 K": -172}, "gap_of_these_bands_eV": 1.15}, "structure": {"cell": {"a": 3.866, "c": 23.421}, "sites": [["Pr", "4e", 0, 0, 0.3351], ["Ti", "4e", 0, 0, 0.0765], ["O", "2a", 0, 0, 0], ["O", "8g", 0, 0.5, 0.0949], ["S", "4e", 0, 0, 0.2029]], "relaxed_in": "r²SCAN", "starting_structure": "a measured one from the Crystallography Open Database"}, "ground_state": {"method": "r²SCAN", "program": "our DFT code", "energy_above_hull_meV_per_atom": 0, "magnetic_order_without_4f_moments": "none"}, "notes_on_the_results": {"notes": ["The undoped crystal's own electrons and holes change the coefficient by 10 μV/K or more up to 10¹⁸ per cm³ at 900 K, and the second set's often at heavier doping and lower temperature too. Those values hang on the gap, and on giving electrons and holes the same relaxation time. r²SCAN usually makes a gap too narrow. In our DFT code and without spin–orbit coupling, HSE06 gives these bands a gap of 2.05 eV.", "The bands have a gap of 1.15 eV, against a gap of 1.23 eV without spin–orbit coupling. The 4f electrons of Pr are held in the core. That leaves out their moments, which would scatter the carriers, and their levels, which may lie in the gap and trap them.", "Within 0.3 eV of their bottom, the conduction bands have minima at Γ (one valley, in one spin–orbit branch) and at the zone-boundary point k = (0, 0, 1) (one valley, in one spin–orbit branch, 0.03 eV higher). Here k is in the reciprocal axes of the conventional cell. Valleys with a barrier of under 15 meV between them count as one. Where the coupling parts the spins, a valley that is named for a point may lie beside it. Where two bands cross, the interpolation can make the crossing look like a valley.", "The sums count the calculated bands' states within 1.2 eV of the band edges, with BoltzTraP2's limit on the Fermi function's argument (fd._FD_XMAX) set to 60. For the second set, our script finds the mean squared velocity at each energy in bins of 0.005 meV, on up to eight randomly shifted k-meshes.", "BoltzTraP2 interpolated the bands from 316 k-points that symmetry leaves distinct, and misses further points near the edges by about 1 meV. The crystal's lattice planes lie up to 11.7 Å apart, so each k-point near a band edge was put on a line of 16 across the zone, at right angles to those planes. As a check, the sums were repeated with lines of half as many, and with a Fourier series that is smoother from one line to the next, each time with other random shifts. That changes the given tables of Seebeck coefficients and conductivities by 5% or less, with a coefficient's size taken as at least 86 μV/K and at most 500. Any that it changes by over 5%, or doesn't give, is null, as is an axis's coefficient wherever its conductivity is. So is any mass or power factor that rests on one, or itself changes by over 10%, or whose best doping isn't settled.", "The undoped values hang on the gap, and the coefficient above all on the assumption that electrons and holes have the same relaxation time. At 900 K the two sets disagree even in its sign, so the bands alone don't settle it. At 600 K they hold only for a perfect crystal, since a real one's defects can outnumber so few carriers. At 300 K so few carriers cross the gap that they aren't given.", "The values without an axis are for grains of all orientations side by side. It can conduct under 5% as well along c as it does at best, so the coefficient there is of little use, and a few carriers of the other sign can set it."]}, "run_times": {"this_property": ["VASP, r²SCAN single point, 2 runs (11 atoms): 52 s (25 k-points, light settings) and 2.3 min (128 k-points) on 4 vCPUs (AMD EPYC).", "VASP, r²SCAN single point with band energies (11 atoms, 49 k-points, bands at 54 k-points): 5.2 min on 4 vCPUs (AMD EPYC).", "VASP, r²SCAN+SOC single point with band energies, 4 runs (11 atoms, 49 k-points): from 5.1 min (bands at 24 k-points) to 39 min (bands at 239 k-points) on 16 vCPUs, summing to 59 min.", "BoltzTraP2, band interpolation and Boltzmann transport, 3 runs (11 atoms, 18 bands): from 26 s (175 irreducible k-points) to 31 s (316 irreducible k-points) on 4 vCPUs (AMD EPYC), summing to 88 s.", "BoltzTraP2, band interpolation and search for valleys (11 atoms, 9 bands, 83 irreducible k-points): 2 s on 4 vCPUs (AMD EPYC).", "Together these used 16 vCPU-hours."]}}